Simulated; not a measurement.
{"formula": "TiO2", "space_group": "P4_2/mnm", "property": "relaxed structure and ground state", "method": {"name": "LDA", "program": "dft", "in_general": "The crystal is relaxed with density functional theory in a plane-wave PAW code, using LDA, the local density approximation, with spin. DFT starts from a learned potential's guess (PET-MAD or PET-OMat) where that lies near the starting structure, and from the starting structure too where the guess goes far. A few collinear magnetic orders are tried wherever a moment survives, and the relaxation keeps the starting symmetry unless such an order lowers it. All this is at 0 K, for perfectly ordered crystals, without zero-point energy, spin–orbit coupling, a Hubbard U or long-range dispersion forces.", "caveats": ["Its PAW files were made for PBE, and in tests two programs' LDA formation energies typically differed by 0.01 eV per atom, and by 0.02 in oxides."]}, "structure": {"cell": {"a": 4.548, "c": 2.917}, "sites": [["Ti", "2a", 0, 0, 0], ["O", "4f", 0.304, 0.304, 0]], "relaxed_in": "LDA", "starting_structure": "a measured one from the Crystallography Open Database", "before_relaxation": {"space_group": "P4_2/mnm", "cell": {"a": 4.592, "c": 2.957}, "sites": [["Ti", "2a", 0, 0, 0], ["O", "4f", 0.305, 0.305, 0]]}}, "values": {"volume_Å3_per_atom": 10.06, "density_g_per_cm3": 4.4, "formation_energy_eV_per_atom": -3.388, "band_gap_eV": 1.86, "least_direct_gap_eV": 1.86, "magnetic_order": "none"}, "measured": ["Measured at 300 K: a = 4.592 Å and c = 2.957 Å (Swope et al., American Mineralogist 80, 448, 1995; COD 9001681). The relaxed volume is 3.2% smaller. In the measured cell, the relaxed fractional coordinates put every atom within 0.01 Å of its measured place."], "notes_on_the_results": {"notes": ["Relaxed TiO₂: space group P4_2/mnm, 6 atoms in the primitive cell, 10.06 Å³ per atom, 4.40 g/cm³", "Neighbours: Ti has 6 O (4 at 1.93 and 2 at 1.96 Å) [TiO₆ octahedron, angles 82 to 98°]. O has 3 Ti (2 at 1.93 and 1 at 1.96 Å). The shortest Ti–Ti distance is 2.92 Å.", "Formation energy: −3.388 eV per atom, from ω-Ti (space group P6/mmm; LDA puts this form 24 meV per atom lower than hcp Ti) and O₂ molecules.", "Magnetism: no moments survive from a start with parallel spins.", "Band gap (LDA): 1.86 eV, direct, at Γ."]}, "run_times": {"this_calculation": ["LDA single point, 2 runs (6 atoms): 3 s (144 k-points, spin-polarised) and 3 s (576 k-points) on 4 vCPUs (Intel Xeon).", "LDA relaxation (6 atoms, 144 k-points, 6 steps): 5 s on 4 vCPUs (Intel Xeon).", "LDA single point with band energies, 2 runs (6 atoms, 144 k-points): 1 s (bands at 21 k-points) and 3 s (bands at 118 k-points) on 4 vCPUs.", "Together these used 60 vCPU-seconds."]}}